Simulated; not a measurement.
{"formula": "FeMo3S4", "space_group": "P-1", "property": "electric field gradients and quadrupole couplings", "method": {"name": "r²SCAN", "program": "dft", "known_error": "In our tests on 74 crystals, none a known magnet or with a U, 83 quadrupole couplings lay typically 10% from the measured ones, but small ones can be far off, and in four salts with nearly degenerate d orbitals Fe's Mössbauer splittings were mostly 1.6 to 3 times too large."}, "notes": ["The gradients are for atoms at rest. Vzz is the tensor's principal value of largest size. A coupling is the size of eQVzz/h, for the isotope's tabulated quadrupole moment Q (Stone, IAEA, INDC(NDS)-0833, 2021). A site's number counts its element's sites in the structure's order.", "The gradients are those of the magnetic state, whose order, uneven filling of the orbitals or slight distortion can give a site a gradient or an asymmetry that the structure's symmetry forbids. Where it makes a site's atoms differ, the largest is given. An NQR line leaves out the hyperfine field of that order, which would split it.", "The remaining notes are on the crystal's structure and ground state.", "r²SCAN's large moments can open a gap in a chalcogenide or pnictide of Fe, Co or Ni that is really a metal, as FeSe is, though a real gap may also be over twice as wide.", "r²SCAN can choose the wrong magnetic order, or give one to a crystal that really has none.", "r²SCAN puts the magnetic metals Cr, Fe and Co too low in energy beside many of their compounds, so this crystal's energy above the hull may be too high."], "values": {"sites": {"Fe": {"Vzz_1e21_V_per_m2": -9.25, "asymmetry": 0.47}, "Mo1": {"Vzz_1e21_V_per_m2": 4.28, "asymmetry": 0.36, "isotope": "95Mo", "quadrupole_coupling_size_MHz": 2.28, "highest_NQR_line_MHz": 0.667}, "Mo2": {"Vzz_1e21_V_per_m2": -3.2, "asymmetry": 0.25, "isotope": "95Mo", "quadrupole_coupling_size_MHz": 1.7, "highest_NQR_line_MHz": 0.504}, "Mo3": {"Vzz_1e21_V_per_m2": -4.47, "asymmetry": 0.79, "isotope": "95Mo", "quadrupole_coupling_size_MHz": 2.38, "highest_NQR_line_MHz": 0.651}, "S1": {"Vzz_1e21_V_per_m2": -3.32, "asymmetry": 0.63, "Vzz_axis": "at 73° to its shortest bond (to Fe)", "isotope": "33S", "quadrupole_coupling_size_MHz": 5.57, "highest_NQR_line_MHz": 2.96}, "S2": {"Vzz_1e21_V_per_m2": 5.67, "asymmetry": 0.65, "Vzz_axis": "at 35° to its shortest bond (to Fe)", "isotope": "33S", "quadrupole_coupling_size_MHz": 9.52, "highest_NQR_line_MHz": 5.08}, "S3": {"Vzz_1e21_V_per_m2": -4.27, "asymmetry": 0.39, "Vzz_axis": "at 56° to its shortest bond (to Mo)", "isotope": "33S", "quadrupole_coupling_size_MHz": 7.16, "highest_NQR_line_MHz": 3.67}, "S4": {"Vzz_1e21_V_per_m2": -3.5, "asymmetry": 0.21, "Vzz_axis": "at 56° to its shortest bond (to Mo)", "isotope": "33S", "quadrupole_coupling_size_MHz": 5.87, "highest_NQR_line_MHz": 2.96}}}, "structure": {"cell": {"a": 6.486, "b": 6.517, "c": 6.527, "alpha": 98.12, "beta": 91.66, "gamma": 95.43}, "sites": [["Fe", "2i", -0.0119, 0.1486, 0.4102], ["Mo", "2i", 0.2256, 0.4107, 0.0476], ["Mo", "2i", 0.4163, 0.5376, 0.728], ["Mo", "2i", 0.4558, 0.7765, 0.0989], ["S", "2i", 0.1394, 0.7223, 0.8885], ["S", "2i", 0.2042, 0.187, 0.7122], ["S", "2i", 0.2658, 0.6397, 0.3819], ["S", "2i", 0.3608, 0.1401, 0.2262]], "relaxed_in": "r²SCAN", "starting_structure": "a measured one from the Crystallography Open Database"}, "ground_state": {"method": "r²SCAN", "program": "dft", "energy_above_hull_meV_per_atom": 23, "magnetic_order": "antiferromagnetic"}, "notes_on_the_results": {"notes": ["By Löwdin's projections, S2's p orbital along the axis of Vzz holds 1.49 electrons, and the two across it 1.60 each on average; S3's p orbital along the axis of Vzz holds 1.61 electrons, and the two across it 1.52 each on average; S4's p orbital along the axis of Vzz holds 1.56 electrons, and the two across it 1.51 each on average. These counts move charge from anions to cations, so they compare only between sites with like neighbours, and to about 0.03 electron. In our tests an imbalance of under 0.2 electron followed the gradient poorly."]}, "run_times": {"this_property": ["r²SCAN single point with electric field gradients (32 atoms, 72 k-points, spin-polarised): 50 s on 16 vCPUs (AMD EPYC).", "r²SCAN single point (32 atoms, 72 k-points, spin-polarised): 69 s on 16 vCPUs (AMD EPYC).", "Together these used 32 vCPU-minutes."]}}